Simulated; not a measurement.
{"formula": "ZnBe2Se3", "space_group": "Cc", "property": "lattice thermal conductivity", "of": {"temperature_K": 300}, "method": {"name": "the phonons' Boltzmann equation with three-phonon, four-phonon and isotope scattering, and wave-like tunnelling between branches, on forces from r²SCAN", "program": "The DFT code, phono3py 4.13 and FourPhonon 1.3, with our own scripts for the force constants", "known_error": "In our test of r²SCAN near 300 K on 44 crystals that are bonded in three dimensions, it lay typically 13% above single crystals' measured values and 50% above polycrystals', and one in ten was off by a factor of 2."}, "notes": ["Zn and Be are ordered here on sites with like surroundings, over which a real sample may mix them at random. The conductivity is the ordered model's. Scattering by disorder is left out, so the disordered alloy's may be several times lower, above all where it mixes unlike masses.", "The conductivity is a mean over directions, for the perfect lattice as it is at 0 K, whether or not that survives to this temperature.", "The force constants were fitted to the forces in 142 randomly displaced supercells, with Born charges found by perturbation theory with r²SCAN.", "The strongest bonds set the cubic forces' share, which says little of a loosely held atom.", "The carriers' medians are weighted by the heat that each mode carries, and that of the free path needn't be the product of the other two. These medians follow whichever modes still carry the heat, so more scattering can raise them.", "Branches are counted from the lowest at each wavevector.", "The phonons' mesh has 810 wavevectors, and a listed mode's share of the heat is that of all its equivalent wavevectors together. The modes nearest Γ also stand for the longer waves that the mesh misses, so their shares, and those of the lowest frequencies, depend on the mesh.", "Tunnelling between branches is in the conductivity, and is left out of the shares of the heat and of the medians.", "The grains' walls are taken to scatter every phonon. The values by axis within one grain have the bulk crystal's tunnelling.", "An element's sites are numbered in the order in which the structure lists them.", "Wavevectors q are in the reciprocal axes of the conventional cell.", "The remaining notes are on the crystal's structure and ground state.", "The gap in r²SCAN is typically 20 to 30% too narrow, by our tests."], "structure": {"cell": {"a": 6.517, "b": 11.322, "c": 6.505, "beta": 109.1}, "sites": [["Zn", "4a", 0, 0.0863, 0], ["Be", "4a", -0.0002, 0.4167, 0.0014], ["Be", "4a", 0.002, 0.2543, 0.502], ["Se", "4a", 0.1047, 0.4183, 0.3682], ["Se", "4a", 0.1349, 0.2621, 0.8701], ["Se", "4a", 0.1394, 0.0951, 0.3934]], "relaxed_in": "r²SCAN", "starting_structure": "a calculated one from the Alexandria database"}, "values": {"conductivity_W_per_m_K": 19, "conductivity_by_axis_W_per_m_K": {"a": 20, "b": 18, "c": 20}, "isotopically_pure_conductivity_W_per_m_K": 21, "conductivity_in_100_nm_grains_W_per_m_K": 7.4, "conductivity_by_axis_within_one_100_nm_grain_W_per_m_K": {"a": 7.6, "b": 6.6, "c": 8.1}, "frequency_below_which_heat_is_carried_in_100_nm_grains_cm-1": {"50%": 74, "90%": 173}, "percent_of_heat_by_the_lowest_three_branches_in_100_nm_grains": 56, "lattice_thermal_diffusivity_mm2_per_s": 10, "isochoric_heat_capacity_MJ_per_m3_K": 1.87, "heat_carriers": {"median_free_path_nm": 200, "median_speed_km_per_s": 2.8, "median_lifetime_ps": 69, "percent_of_heat_capacity_that_carries_half_the_heat": 0.83}, "frequency_below_which_heat_is_carried_cm-1": {"50%": 50, "90%": 149}, "percent_of_heat_by_frequency_cm-1": {"0 to 20": 10, "20 to 40": 28, "40 to 60": 25, "60 to 80": 17, "80 to 100": 4, "100 to 120": 2, "120 to 140": 3, "140 to 160": 4, "160 to 180": 5, "over 180": 3}, "percent_of_heat_by_branch": {"1": 36, "2": 24, "3": 19, "4": 2, "5": 1, "6": 0, "7 to 36": 17}, "modes_that_carry_the_most_heat": [{"branch": 1, "at": "q = (0, 1/5, 0)", "equivalent_wavevectors": 2, "frequency_cm-1": 15, "speed_km_per_s": 2.5, "lifetime_ps": 880, "percent_of_heat": 2.5}, {"branch": 2, "at": "q = (1/9, 0, 0)", "equivalent_wavevectors": 2, "frequency_cm-1": 18, "speed_km_per_s": 3.0, "lifetime_ps": 580, "percent_of_heat": 2.2}, {"branch": 1, "at": "q = (1/9, 1/5, 0)", "equivalent_wavevectors": 4, "frequency_cm-1": 24, "speed_km_per_s": 3.2, "lifetime_ps": 280, "percent_of_heat": 2.1}, {"branch": 3, "at": "q = (1/9, 0, −1/9)", "equivalent_wavevectors": 2, "frequency_cm-1": 34, "speed_km_per_s": 4.8, "lifetime_ps": 190, "percent_of_heat": 1.9}, {"branch": 1, "at": "q = (0, 1/5, 1/9)", "equivalent_wavevectors": 4, "frequency_cm-1": 24, "speed_km_per_s": 3.2, "lifetime_ps": 250, "percent_of_heat": 1.9}, {"branch": 2, "at": "q = (0, 0, 1/9)", "equivalent_wavevectors": 2, "frequency_cm-1": 18, "speed_km_per_s": 3.0, "lifetime_ps": 500, "percent_of_heat": 1.9}, {"branch": 3, "at": "q = (0, 1/5, 1/9)", "equivalent_wavevectors": 4, "frequency_cm-1": 44, "speed_km_per_s": 5.1, "lifetime_ps": 90, "percent_of_heat": 1.7}, {"branch": 3, "at": "q = (0, 1/5, 0)", "equivalent_wavevectors": 2, "frequency_cm-1": 32, "speed_km_per_s": 5.4, "lifetime_ps": 130, "percent_of_heat": 1.7}], "heat_capacity_weighted_anharmonic_linewidth_percent_of_frequency": 0.55, "cubic_forces_at_classical_thermal_displacements_percent_of_harmonic": 17, "four_phonon_percent_of_heat_carrying_phonons_scattering": 6, "tunnelling_percent_of_conductivity": 1}, "ground_state": {"method": "r²SCAN", "program": "dft", "energy_above_hull_meV_per_atom": 14, "magnetic_order": "none"}, "notes_on_the_results": {"notes": ["The conductivity would be 7% higher without four-phonon scattering, and 1% lower in the relaxation-time approximation.", "Our own correction for the longest sound waves, which phono3py's mesh samples poorly, gives 14% of the conductivity.", "By the fitted force constants, the lowest optical mode at Γ is 78 cm⁻¹, moving the atoms mostly along a, with 56% of its kinetic energy on Se (30% on Se1 and 14% on Se3) and 41% on Zn; and the lowest mode of the waves that double the cell, at q = (0, 0, 1/2), is 62 cm⁻¹, with 65% of its kinetic energy on Se (23% on Se2 and 22% on Se3) and 31% on Zn.", "A separate calculation of its harmonic spectrum, by frozen waves, found no imaginary mode at its own wavevectors."]}, "run_times": {"this_property": ["Drawing of randomly displaced supercells: 2 s on 4 vCPUs (AMD EPYC).", "r²SCAN single point, 136 runs: from 9 s (48 atoms, 2×2×2 k-mesh) to 31 s (60 atoms, 12 k-points) on 16 vCPUs (AMD EPYC), summing to 36 min.", "r²SCAN single point, 10 runs: from 17 s (36 atoms, 9 k-points) to 25 s (48 atoms, 6 k-points) on 4 vCPUs (AMD EPYC), summing to 3.4 min.", "r²SCAN DFPT permittivity and Born charges with their ground state (12 atoms, 36 k-points, further k-points of its own for the field's response): 7.1 min on 4 vCPUs (AMD EPYC 7R43).", "phono3py and FourPhonon, phonon Boltzmann transport with three-phonon scattering and randomly sampled four-phonon processes, after a fit of force constants to given forces (12 atoms, 810 three-phonon q-points): 7.8 min on 16 vCPUs (Intel Xeon).", "Together these used 12 vCPU-hours."]}}